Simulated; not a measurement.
{"formula": "Mg8Pt2Au", "space_group": "Immm", "property": "relaxed structure and formation energy", "method": {"name": "r²SCAN", "program": "dft", "known_error": "On alloys and other crystals with few anions or none in our tests, it missed measured formation enthalpies by 0.05 eV per atom and volumes by 1.5% on average. Its competing phases and elements may have used any of our builds. Put on one zero, their energies agreed within 0.13 meV per atom in nine of ten, but about one magnetic run in fifty ended in another state."}, "notes": ["A learned potential took the relaxation's first steps, and DFT finished it. No distortion of lower symmetry was looked for, except any that an order of spins or orbitals brings, so the crystal may be unstable against one.", "The values with spin–orbit coupling rest on a further run, with no atom moved. All the others leave it out.", "The hull is built from a list of measured and predicted phases of these elements, in the same method. Most of those were relaxed by a learned potential and then loosely by DFT, which in a few left the potential's cell as it was.", "In our tests the cohesive energies of 22 transition metals missed by 0.4 eV per atom on average, and a compound carries its elements' errors in proportion.", "The states at the Fermi level are averaged over about 0.1 eV.", "A label such as Mg1 counts that element's sites, in the structure's order.", "The formation energy is relative to hcp Mg, fcc Pt and fcc Au.", "Our list of phases has no other structure of this formula, so none was compared."], "values": {"formation_energy_eV_per_atom": -0.561, "energy_above_hull_meV_per_atom": 29, "cohesive_energy_eV_per_atom": 3.15, "band_gap_eV": 0.0, "states_at_fermi_level_per_eV_per_atom": 0.32, "unenhanced_sommerfeld_coefficient_mJ_per_K2_per_mol_of_atoms": 0.77, "density_g_per_cm3": 6.39, "volume_Å3_per_atom": 18.46, "magnetic_order": "none", "formation_energy_with_spin_orbit_eV_per_atom": -0.553, "band_gap_with_spin_orbit_eV": 0.0, "states_at_fermi_level_with_spin_orbit_per_eV_per_atom": 0.32, "dimensions_of_bonding": 3, "is_polar": false, "nearest_neighbours_Å": {"Mg–Pt": 2.74, "Mg–Mg": 2.78, "Mg–Au": 2.88}, "neighbours": {"Mg1": "2 Pt at 2.77 Å, 7 Mg (1 at 2.78, 2 at 2.93 and 4 at 3.00 Å) and 2 Au at 3.14 Å", "Mg2": "8 Mg (2 at 2.90, 2 at 2.93 and 4 at 3.01 Å), 2 Au at 2.90 Å and 2 Pt at 3.02 Å [cuboctahedron]", "Mg3": "3 Pt (2 at 2.74 and 1 at 2.81 Å), 1 Au at 2.88 Å and 8 Mg at 2.90 to 3.20 Å", "Pt": "10 Mg at 2.74 to 3.02 Å", "Au": "12 Mg (4 at 2.88, 4 at 2.90 and 4 at 3.14 Å) [cuboctahedron]"}, "shortest_distances_of_other_pairs_Å": {"Pt–Au": 3.96}, "lowest_mixture_of_other_formulas": [{"formula": "Mg3Pt", "space_group": "P6_3cm", "share_of_atoms": 0.727, "formation_energy_eV_per_atom": -0.62, "structure_is_from": "the Materials Project"}, {"formula": "Mg2Au", "space_group": "Pnma", "share_of_atoms": 0.273, "formation_energy_eV_per_atom": -0.512}], "energy_above_that_mixture_meV_per_atom": 29}, "structure": {"cell": {"a": 4.404, "b": 7.261, "c": 12.701}, "sites": [["Mg", "4g", 0, 0.3087, 0], ["Mg", "4i", 0, 0, 0.1489], ["Mg", "8l", 0, 0.2186, 0.3398], ["Pt", "4j", 0.5, 0, 0.3117], ["Au", "2b", 0, 0.5, 0.5]], "relaxed_in": "r²SCAN", "before_relaxation": {"source": "a calculated one from the Alexandria database", "space_group": "Immm", "cell": {"a": 4.427, "b": 7.346, "c": 12.76}, "sites": [["Mg", "4g", 0, 0.3097, 0], ["Mg", "4i", 0, 0, 0.1488], ["Mg", "8l", 0, 0.2179, 0.3401], ["Pt", "4j", 0.5, 0, 0.3104], ["Au", "2b", 0, 0.5, 0.5]]}}, "notes_on_the_results": {"notes": ["No moments survive from a start with parallel spins."]}, "run_times": {"relaxation_and_ground_state": ["The learned potential PET-MAD, first guess at the structure, which DFT may not use (11 atoms): 16 s on 4 vCPUs (AMD EPYC).", "r²SCAN single point, 4 runs (11 atoms): from 15 s (192 k-points, light settings) to 30 s (480 k-points) on 4 vCPUs (Intel Xeon), summing to 92 s.", "r²SCAN relaxation, 2 runs (11 atoms, 5 steps): 7 s (192 k-points) and 16 s (480 k-points) on 16 vCPUs.", "r²SCAN single point with band energies (11 atoms, 243 k-points, bands at 193 k-points): 16 s on 16 vCPUs (Intel Xeon).", "r²SCAN single point with density of states (11 atoms, 135 k-points, 1,080-point k-mesh for the density of states): 13 s on 16 vCPUs (Intel Xeon).", "r²SCAN+SOC single point with density of states (11 atoms, 135 k-points, 1,080-point k-mesh for the density of states): 45 s on 16 vCPUs (Intel Xeon).", "Together these used 33 vCPU-minutes."]}}